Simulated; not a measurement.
{"formula": "YCuTe2", "space_group": "P3m1", "property": "doping limits", "method": {"name": "r²SCAN+rVV10 supercells of the charged native defects, at one k-point, corrected for their size, and set against HSE06's band edges", "program": "VASP 6.6.1, with our DFT code for the band edges and the permittivity, and pydefect 0.10.1 for the correction", "known_error": "Where two crystals' limits differed by 0.75 eV or more, the one with the lower value had reached the higher measured carrier density in 26 of 26 p-type pairs, mostly against three oxides, and 36 of 47 n-type ones, and in wide gaps the limits can be too hopeful by 0.7 eV or more."}, "notes": ["The limits are from vacancies of Y, Cu and Te; interstitial Y, Cu and Te; the antisites Te on Y, Te on Cu, Y on Te, Y on Cu, Cu on Te and Cu on Y. Net charges are in brackets, with any spin. With its electrons paired, each is taken at its usual charges, or, if it has none, at growing charges of both signs, up to one that is too great for it, and beyond 4 only as far as its ions' full charges lead. Unpaired electrons are tried where one of those states has a level for them. A listed state needn't be the defect's stable one anywhere in the gap, and at a high charge may include carriers that the host traps beside it. The supercell has 48 atoms, and its images lie 11.0 Å apart. There, at one mean-value k-point, away from Γ, VASP relaxed 86 defect structures with PBEsol, and then, with r²SCAN+rVV10, each defect's best at each charge that it held. A relaxation stops, often at its first step in the second functional, once it is predicted to gain under 4 meV more in the first or 8 meV in the second, and that gain is counted. One that runs out of steps may have up to 50 meV left. The size correction (after Kumagai and Oba) uses a static permittivity of 13.5 to 18.2 by axis.", "A limit is the Fermi level at which the first of these native defects costs nothing, and says nothing of whether a dopant dissolves or is shallow.", "The remaining notes are on the crystal's structure and ground state.", "r²SCAN+rVV10 puts Cu's and Ag's filled d levels too high, so such a compound's gap is typically 0.6 to 1.1 eV too narrow, and can close.", "With spin–orbit coupling a gap in r²SCAN+rVV10 is usually too narrow, so it needn't be nearer the real one than the gap without."], "caution": "Some of these results are doubtful; see the notes after them.", "structure": {"cell": {"a": 4.323, "c": 6.856}, "sites": [["Y", "1a", 0, 0, 0], ["Cu", "1b", "1/3", "2/3", 0.3732], ["Te", "1b", "1/3", "2/3", 0.7523], ["Te", "1c", "2/3", "1/3", 0.2771]], "relaxed_in": "r²SCAN+rVV10", "starting_structure": "a calculated one from the Open Quantum Materials Database"}, "values": {"host_band_gap_eV": 1.13, "p_type_limit_above_valence_band_eV": -0.18, "n_type_limit_below_conduction_band_eV": 0.93, "growth_for_these_limits": "the only one that competing phases leave"}, "ground_state": {"method": "r²SCAN+rVV10", "program": "our DFT code", "energy_above_hull_meV_per_atom": 29, "magnetic_order": "none"}, "notes_on_the_results": {"notes": ["Aligned by the mean electrostatic potential, HSE06's valence-band top lies 0.28 eV below r²SCAN+rVV10's, and its conduction-band bottom 0.09 eV above r²SCAN+rVV10's, whose gap is 0.76 eV with the supercell's settings. These values leave out spin–orbit coupling, which narrows the ground state's gap by 0.23 eV. The chemical potentials are bounded by the crystal's competing phases, calculated in our DFT code with r²SCAN+rVV10 at 0 K. Any lower form of its own formula is ignored. These energies put the crystal 29 meV per atom above its competing phases of other formulas, which is within the functional's error, so it is taken as level with them, which narrows the chemical potentials' range or fixes them.", "p-type limit: −0.18 eV, counted from the valence-band top into the gap, and so inside the band. Only with the Fermi level there would interstitial Cu (+) cost nothing. By HSE06's edges that is too near the edge to tell whether p-type doping is hindered. This is with chemical potentials, counted from the elements at 0 K, of −3.92 eV for Y, 0.00 eV for Cu and −0.19 eV for Te, in equilibrium with elemental Cu, solid Cu₇Te₄ from OQMD and solid Y₂Te₃ from the Materials Project.", "In that growth, with the Fermi level at the valence-band top, the formation energies, in the order in which the donors would pin it, are 0.18 eV for interstitial Cu (+), 1.75 eV for interstitial Y (3+), 0.78 eV for Te on Y (+), 2.13 eV for interstitial Y (2+, spin 1/2), 3.33 eV for Cu on Te (3+), 2.33 eV for Y on Cu (2+), 5.87 eV for Y on Te (5+), 2.53 eV for the Te vacancy (2+), 5.25 eV for Y on Te (4+, spin 1/2), 3.50 eV for Cu on Te (2+, spin 1/2), 5.30 eV for Y on Te (3+), 5.44 eV for Y on Te (2+, spin 1/2), 3.02 eV for Cu on Te (+), 3.05 eV for Y on Cu (+, spin 1/2) and 5.21 eV for Y on Te (+). Where a defect costs more at a greater charge, by these energies it never takes that charge with the Fermi level in the gap. Interstitial Cu (+) has 4 Te at 2.57 to 2.79 Å.", "n-type limit: 0.93 eV, counted from the conduction-band bottom into the gap. With the Fermi level there, the Cu vacancy (−) costs nothing. This is in the same growth.", "In that growth, with the Fermi level at the conduction-band bottom, the formation energies, in the order in which the acceptors would pin it, are −0.93 eV for the Cu vacancy (−), −0.90 eV for Cu on Y (2−), −0.89 eV for the Y vacancy (3−), 0.41 eV for Te on Y (3−), 0.86 eV for Te on Y (2−, spin 1/2), 0.49 eV for Te on Y (−), 2.62 eV for the Te vacancy (3−, spin 1/2), 2.88 eV for Cu on Te (3−), 2.23 eV for the Te vacancy (2−), 2.71 eV for interstitial Te (2−), 2.83 eV for Cu on Te (2−, spin 1/2), 5.95 eV for Y on Te (3−), 2.51 eV for the Te vacancy (−, spin 1/2), 5.42 eV for Y on Te (2−, spin 1/2), 2.92 eV for interstitial Te (−, spin 1/2), 3.02 eV for Cu on Te (−) and 5.10 eV for Y on Te (−). Where a defect costs more at a greater charge, by these energies it never takes that charge with the Fermi level in the gap. Around the Cu vacancy (−), its 4 nearest Te (at first 2.59 Å away) move about 0.05 Å inwards.", "Te on Y (3+), Te on Y (2+), Te on Cu (3+), Te on Cu (+) and Te on Cu (2+) are left out, since each doesn't hold that charge here, and takes electrons from the valence band or from distant atoms. Te on Y (5−) and Te on Y (4−) are left out, since each doesn't hold that charge here, and gives electrons to the conduction band or to distant atoms. Whether a defect holds a charge was tested only in PBEsol or r²SCAN, so a state that is left out might be held with the Fermi level between r²SCAN's band edge and HSE06's. The p-type limit lies beyond r²SCAN's own band edge, so such a state could pin the Fermi level sooner. A hole or an electron in a wide orbital that is made of a band's own states is taken to move with that band's edge from r²SCAN to HSE06. The formation energies above include that change, which is 0.28 eV for Y on Te (2+, spin 1/2), 0.17 eV for Y on Te (3−) and 0.09 eV for Y on Te (2−, spin 1/2).", "The remaining notes are on the crystal's structure and ground state.", "Another structure of this formula, one from the Materials Project in space group P2/m, lies 7 meV per atom below the crystal."]}, "run_times": {"this_property": ["Our DFT code, r²SCAN single point, 2 runs (4 atoms): 6 s (108 k-points) and 9 s (450 k-points) on 4 vCPUs (AMD EPYC).", "Our DFT code, r²SCAN single point with band energies, 3 runs (4 atoms, 243 k-points): from 10 s (bands at 12 k-points) to 15 s (bands at 142 k-points) on 4 vCPUs (AMD EPYC), summing to 36 s.", "Our DFT code, HSE06 single point with band energies (4 atoms, 196 k-points, bands at 3 k-points): 43 s on 16 vCPUs (AMD EPYC).", "Our DFT code, HSE06 single point (4 atoms, 196 k-points): 27 s on 16 vCPUs (AMD EPYC).", "Our DFT code, r²SCAN single point with band energies (4 atoms, 240 k-points, bands at 4 k-points): 5 s on 4 vCPUs (AMD EPYC).", "Our DFT code, r²SCAN DFPT Γ-point phonons, permittivity and Born charges with their ground state (4 atoms, 196 k-points, 700-point k-mesh for the density and further k-points of its own for the field's response): 81 s on 4 vCPUs (AMD EPYC).", "pydefect, finite-size charge corrections, 123 runs: 2 to 4 s each on 4 vCPUs, summing to 4.3 min.", "Its runs, timed or not, include those on the perfect crystal, and any on an element, but not those behind its hull of competing phases."]}}